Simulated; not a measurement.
{"formula": "Be2TeS", "space_group": "I-42d", "property": "Seebeck coefficient against doping and temperature", "of": {"carriers": "electrons"}, "method": {"name": "Boltzmann equation at a constant relaxation time, on HSE06's bands with spin–orbit coupling, as our own script fitted them to its levels and r²SCAN's", "program": "The DFT code and BoltzTraP2 26.3.1", "known_error": "In our only tests with gaps over 1 eV in r²SCAN, on three oxides and TiCoSb, whose gaps reach 2.2 eV, it fell short of all 14 measured coefficients, typically by a third."}, "notes": ["BoltzTraP2 interpolated the bands from 181 k-points that symmetry leaves distinct, and misses further points near the edges by about 1 meV.", "Each mass is that of one parabolic band with as many electrons and the same conductivity or Seebeck coefficient.", "The values without an axis are for grains of all orientations side by side.", "While one sign of carrier conducts, the coefficient depends on how the relaxation time changes with energy, and not on its length. The second set of values has scattering in proportion to the density of states, which in doped crystals missed measurements by more, nearly always falling short, and sometimes had the wrong sign.", "The highest power factor is sought among the dopings of 10¹⁷ to 10²¹ per cm³ that give the coefficient the carriers' own sign, and leave the Fermi level within 0.5 eV of the gap.", "Doping only moves the Fermi level in the static crystal's bands, which is crude at 10²¹ per cm³. Phonon drag and polarons are left out, and whether the crystal can be so doped or so heated isn't calculated.", "The remaining notes are on the crystal's structure and ground state.", "The gap in r²SCAN is typically 20 to 30% too narrow, by our tests.", "With spin–orbit coupling a gap in r²SCAN is usually too narrow, so it needn't be nearer the real one than the gap without."], "structure": {"cell": {"a": 5.266, "c": 10.492}, "sites": [["Be", "8d", 0.2965, 0.25, 0.125], ["Te", "4a", 0, 0, 0], ["S", "4b", 0, 0, 0.5]], "relaxed_in": "r²SCAN", "starting_structure": "a calculated one from the Alexandria database"}, "values": {"net_doping_per_cm3": [1e+18, 1e+19, 1e+20, 1e+21], "seebeck_coefficient_microvolt_per_K": {"300 K": [-443, -256, -103, -25], "600 K": [-551, -355, -173, -50], "900 K": [-608, -411, -221, -75]}, "seebeck_coefficient_with_scattering_by_density_of_states_microvolt_per_K": {"300 K": [-344, -169, -65, -6], "600 K": [-472, -280, -120, -19], "900 K": [-538, -342, -163, -35]}, "seebeck_coefficient_by_axis_microvolt_per_K": {"a": {"300 K": [-433, -247, -99, -27], "600 K": [-544, -349, -170, -54], "900 K": [-605, -408, -220, -79]}, "c": {"300 K": [-482, -288, -111, -18], "600 K": [-569, -371, -181, -40], "900 K": [-616, -418, -224, -64]}}, "conductivity_over_relaxation_time_1e18_per_ohm_m_s": {"300 K": [0.08, 0.79, 7.7, 63], "600 K": [0.076, 0.76, 7.4, 61], "900 K": [0.073, 0.73, 7.2, 60]}, "conductivity_over_relaxation_time_by_axis_1e18_per_ohm_m_s": {"a": {"300 K": [0.094, 0.92, 8.2, 66], "600 K": [0.084, 0.83, 7.9, 66], "900 K": [0.079, 0.78, 7.6, 64]}, "c": {"300 K": [0.052, 0.55, 6.5, 55], "600 K": [0.061, 0.62, 6.5, 53], "900 K": [0.063, 0.63, 6.3, 51]}}, "fermi_level_above_the_conduction_band_bottom_eV": {"300 K": [-0.06, 0.01, 0.11, 0.42], "600 K": [-0.18, -0.06, 0.09, 0.41], "900 K": [-0.34, -0.16, 0.05, 0.4]}, "conductivity_mass_in_electron_masses": {"300 K": [0.35, 0.35, 0.37, 0.45], "600 K": [0.37, 0.37, 0.38, 0.46], "900 K": [0.38, 0.39, 0.39, 0.47]}, "seebeck_mass_in_electron_masses": {"300 K": [0.68, 0.71, 0.8, 0.82], "600 K": [0.78, 0.79, 0.82, 0.84], "900 K": [0.81, 0.81, 0.83, 0.86]}, "highest_power_factor_over_relaxation_time_1e10_W_per_m_K2_s": {"300 K": 8.2, "600 K": 24, "900 K": 41}, "doping_at_that_power_factor_per_cm3": {"300 K": 7e+19, "600 K": 2e+20, "900 K": 3e+20}, "seebeck_coefficient_at_that_power_factor_microvolt_per_K": {"300 K": -120, "600 K": -130, "900 K": -141}, "gap_of_these_bands_eV": 2.85}, "ground_state": {"method": "r²SCAN", "program": "dft", "energy_above_hull_meV_per_atom": 72, "magnetic_order": "none"}, "notes_on_the_results": {"notes": ["The bands are r²SCAN's, corrected by a fit to HSE06's own levels at 56 k-points. Near the edges the fit misses a point that is left out of it by about 1 meV, on average.", "The bands have a gap of 2.85 eV, against a gap of 2.50 eV in r²SCAN with spin–orbit coupling.", "Within 0.3 eV of their bottom, the conduction bands have minima at Γ (one valley) and at the zone-boundary point k = (0, 0, 1) (one valley, shared by 2 bands, 0.04 eV higher). Here k is in the reciprocal axes of the conventional cell. Valleys with a barrier of under 15 meV between them count as one."]}, "run_times": {"this_property": ["r²SCAN+SOC single point with band energies, 3 runs (8 atoms, 75 k-points): from 7 s (bands at 30 k-points) to 14 s (bands at 91 k-points) on 16 vCPUs (AMD EPYC), summing to 32 s.", "r²SCAN+SOC single point with band energies, 2 runs (8 atoms, 75 k-points): 9 s (bands at 3 k-points) and 10 s (bands at 8 k-points) on 4 vCPUs (AMD EPYC).", "Gaussian-process model of a hybrid's correction to the bands, 3 runs: 1 to 2 s each on 4 vCPUs (AMD EPYC), summing to 5 s.", "HSE06+SOC single point with band energies, 2 runs (8 atoms, 32 k-points, light settings): 88 s (bands at 28 k-points) and 1.7 min (bands at 20 k-points) on 16 vCPUs.", "BoltzTraP2, band interpolation and Boltzmann transport (8 atoms, 14 bands, 181 irreducible k-points): 14 s on 4 vCPUs (AMD EPYC).", "BoltzTraP2, band interpolation and search for valleys (8 atoms, 14 bands, 181 irreducible k-points): 14 s on 4 vCPUs (AMD EPYC).", "Together these used 63 vCPU-minutes."]}}